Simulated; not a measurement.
{"material": "Al₀.₅₆₂₅Ga₀.₄₃₇₅N/Al₀.₄₃₇₅Ga₀.₅₆₂₅N on GaN(0001)", "family": "junctions of wurtzite nitrides and oxides", "design": {"substrate": "GaN", "face": "0001", "first": "Al0.5625Ga0.4375N", "second": "Al0.4375Ga0.5625N"}, "junction": "Al₀.₅₆₂₅Ga₀.₄₃₇₅N/Al₀.₄₃₇₅Ga₀.₅₆₂₅N on GaN(0001)", "substrate": "GaN", "face": "0001", "method": "VASP. Each layer is strained to the substrate's lattice and relaxed in r²SCAN+rVV10. Its band edges are HSE06's, plus the shift that spin–orbit coupling gives the valence edge in r²SCAN. A superlattice of the two, relaxed in r²SCAN, lines them up. An alloy's conduction edge is the centre of its lowest unfolded valley.", "check_against_measurements": {"summary": "Against ten measured wurtzite junctions, all with GaN or ZnO as one side, changes in the barrier for holes were worse than predicting none. That comes from ScAlN on GaN, which missed a second-hand value (Jin et al., 2020, as quoted by Lonergan et al., 2026) by 0.79 eV. Our DFT code gives the same barrier within 0.01, and the cause is unchecked. Scandium was left out of these rules after that was seen. The other nine missed by 0.07 on average, where their measured barriers average only 0.11 and none is over 0.25, so they miss the bar too. Of four barriers for electrons, two came out at about half the measured value, and one at over twice it. Larger barriers are unchecked, and the gaps weren't scored.", "properties": {"barrier for electrons": {"bar": "missed, with only four measured junctions against the six needed, which were 0.18 eV off on barriers that average 0.33", "least_change_taken_as_resolved": "0.35 eV"}, "barrier for holes": {"bar": "missed, with an error in a change of 0.25 eV, or 0.09 without one junction with scandium, where predicting no change has 0.17 and the bar is half of that", "least_change_taken_as_resolved": "0.35 eV"}}, "failed": {"barrier for holes, counting one junction with scandium, which was then left out of the family": "an error in a change of 0.25 eV, against a bar of 0.09 and 0.17 for predicting no change"}}, "limits": "The atoms are at rest and the interfaces abrupt. Each layer is taken as coherent and uniform, whether or not it could be grown so. This method's gaps are mostly too small, by up to about 0.3 eV in cubic III–V compounds, 0.5 in cubic II–VI ones and 0.9 in ZnO, so it can close a narrow gap that is really open. On this polar face the layers' polarisation gives them fields. The barriers are the steps at the interfaces, without those. An alloy's small cell can split its top valence bands without any strain, which lifts its valence edge. The small cell also mixes the valleys, so the conduction edge can lie 0.3 eV above the cell's lowest level, and is then uncertain by about 0.1. The line-up is the mean over two cuts of the alloy's cell, of which the first is shown.", "definition": "A barrier is the step in energy that a carrier meets in passing from the first layer into the second, as the mean of the superlattice's two interfaces. For electrons it is the second layer's conduction edge less the first's, and for holes the first layer's valence edge less the second's.", "barriers_eV": {"HSE06": {"electrons": -0.165, "holes": -0.049}, "HSE06 with spin–orbit coupling": {"electrons": -0.165, "holes": -0.05}}, "alignment_as_calculated": "of type I, with both carriers in the second layer, though its smaller barrier is near enough to zero for the method's error to change the type", "fields_along_0001_in_the_superlattices_layers_MV_per_cm": [0.3, -1.2], "first_layer": {"material": "Al0.5625Ga0.4375N", "cell": "one special quasirandom structure of 32 atoms", "unstrained_a_by_Vegards_law_A": 3.137, "mean_strain_in_plane_percent": 1.43, "strain_along_growth_axis_percent": -0.57, "mean_tensile_stress_in_plane_GPa": 6.7, "mean_bond_lengths_A": {"Al–N": 1.907, "Ga–N": 1.958}, "band_gap_eV": {"HSE06": 4.216, "HSE06 with spin–orbit coupling": 4.217}, "HSE06_valleys_above_conduction_edge_eV": {"Γ": [0.0], "U": [1.55, 1.55, 1.56], "K": [2.13], "M": [2.16, 2.17, 2.17]}, "r2SCAN_splitting_of_top_two_valence_bands_by_strain_and_the_cells_low_symmetry_eV": 0.149, "structure_before_relaxing": {"cell_A": [[6.364, 0.0, 0.0], [-3.182, 5.511, 0.0], [0.0, 0.0, 10.038]], "symbols": ["Al", "N", "Al", "N", "Ga", "N", "Al", "N", "Ga", "N", "Al", "N", "Al", "N", "Ga", "N", "Al", "N", "Ga", "N", "Al", "N", "Ga", "N", "Ga", "N", "Al", "N", "Al", "N", "Ga", "N"], "positions_A": [[0.0, 1.837, 1.255], [0.0, 1.837, 3.137], [1.591, 0.919, 3.764], [1.591, 0.919, 0.627], [0.0, 1.837, 6.274], [0.0, 1.837, 8.156], [1.591, 0.919, 8.783], [1.591, 0.919, 5.646], [-1.591, 4.593, 1.255], [-1.591, 4.593, 3.137], [0.0, 3.674, 3.764], [0.0, 3.674, 0.627], [-1.591, 4.593, 6.274], [-1.591, 4.593, 8.156], [0.0, 3.674, 8.783], [0.0, 3.674, 5.646], [3.182, 1.837, 1.255], [3.182, 1.837, 3.137], [4.773, 0.919, 3.764], [4.773, 0.919, 0.627], [3.182, 1.837, 6.274], [3.182, 1.837, 8.156], [4.773, 0.919, 8.783], [4.773, 0.919, 5.646], [1.591, 4.593, 1.255], [1.591, 4.593, 3.137], [3.182, 3.674, 3.764], [3.182, 3.674, 0.627], [1.591, 4.593, 6.274], [1.591, 4.593, 8.156], [3.182, 3.674, 8.783], [3.182, 3.674, 5.646]]}, "structure_after_relaxing": {"cell_A": [[6.364, 0.0, 0.0], [-3.182, 5.511, 0.0], [0.0, 0.0, 10.066]], "symbols": ["Al", "N", "Al", "N", "Ga", "N", "Al", "N", "Ga", "N", "Al", "N", "Al", "N", "Ga", "N", "Al", "N", "Ga", "N", "Al", "N", "Ga", "N", "Ga", "N", "Al", "N", "Al", "N", "Ga", "N"], "positions_A": [[0.008, 1.834, 1.248], [0.039, 1.856, 3.154], [1.594, 0.922, 3.758], [1.594, 0.955, 0.634], [0.009, 1.836, 6.264], [0.036, 1.815, 8.214], [1.596, 0.917, 8.791], [1.628, 0.901, 5.65], [-1.592, 4.598, 1.264], [-1.593, 4.593, 3.229], [-0.002, 3.669, 3.766], [-0.003, 3.639, 0.668], [-1.591, 4.597, 6.245], [-1.592, 4.638, 8.152], [-0.004, 3.68, 8.779], [-0.002, 3.709, 5.663], [3.175, 1.836, 1.251], [3.143, 1.86, 3.15], [4.77, 0.926, 3.756], [4.771, 0.957, 0.694], [3.175, 1.838, 6.261], [3.143, 1.815, 8.158], [4.765, 0.919, 8.789], [4.739, 0.904, 5.709], [1.593, 4.589, 1.264], [1.594, 4.55, 3.217], [3.184, 3.667, 3.775], [3.185, 3.636, 0.659], [1.592, 4.587, 6.244], [1.59, 4.594, 8.14], [3.184, 3.674, 8.77], [3.185, 3.669, 5.682]]}}, "second_layer": {"material": "Al0.4375Ga0.5625N", "cell": "one special quasirandom structure of 32 atoms", "unstrained_a_by_Vegards_law_A": 3.147, "mean_strain_in_plane_percent": 1.11, "strain_along_growth_axis_percent": -0.41, "mean_tensile_stress_in_plane_GPa": 5.3, "mean_bond_lengths_A": {"Al–N": 1.905, "Ga–N": 1.956}, "band_gap_eV": {"HSE06": 4.002, "HSE06 with spin–orbit coupling": 4.003}, "HSE06_valleys_above_conduction_edge_eV": {"Γ": [0.0], "U": [1.68, 1.68, 1.68], "M": [2.38, 2.34, 2.36], "K": [2.34]}, "r2SCAN_splitting_of_top_two_valence_bands_by_strain_and_the_cells_low_symmetry_eV": 0.102, "structure_before_relaxing": {"cell_A": [[6.364, 0.0, 0.0], [-3.182, 5.511, 0.0], [0.0, 0.0, 10.111]], "symbols": ["Al", "N", "Al", "N", "Ga", "N", "Ga", "N", "Al", "N", "Al", "N", "Ga", "N", "Ga", "N", "Ga", "N", "Ga", "N", "Al", "N", "Ga", "N", "Ga", "N", "Al", "N", "Ga", "N", "Al", "N"], "positions_A": [[0.0, 1.837, 1.264], [0.0, 1.837, 3.16], [1.591, 0.919, 3.792], [1.591, 0.919, 0.632], [0.0, 1.837, 6.319], [0.0, 1.837, 8.215], [1.591, 0.919, 8.847], [1.591, 0.919, 5.687], [-1.591, 4.593, 1.264], [-1.591, 4.593, 3.16], [0.0, 3.674, 3.792], [0.0, 3.674, 0.632], [-1.591, 4.593, 6.319], [-1.591, 4.593, 8.215], [0.0, 3.674, 8.847], [0.0, 3.674, 5.687], [3.182, 1.837, 1.264], [3.182, 1.837, 3.16], [4.773, 0.919, 3.792], [4.773, 0.919, 0.632], [3.182, 1.837, 6.319], [3.182, 1.837, 8.215], [4.773, 0.919, 8.847], [4.773, 0.919, 5.687], [1.591, 4.593, 1.264], [1.591, 4.593, 3.16], [3.182, 3.674, 3.792], [3.182, 3.674, 0.632], [1.591, 4.593, 6.319], [1.591, 4.593, 8.215], [3.182, 3.674, 8.847], [3.182, 3.674, 5.687]]}, "structure_after_relaxing": {"cell_A": [[6.364, 0.0, 0.0], [-3.182, 5.511, 0.0], [0.0, 0.0, 10.137]], "symbols": ["Al", "N", "Al", "N", "Ga", "N", "Ga", "N", "Al", "N", "Al", "N", "Ga", "N", "Ga", "N", "Ga", "N", "Ga", "N", "Al", "N", "Ga", "N", "Ga", "N", "Al", "N", "Ga", "N", "Al", "N"], "positions_A": [[0.004, 1.837, 1.272], [0.036, 1.854, 3.171], [1.59, 0.916, 3.771], [1.558, 0.897, 0.693], [0.008, 1.84, 6.3], [0.004, 1.841, 8.246], [1.594, 0.918, 8.867], [1.627, 0.935, 5.672], [-1.596, 4.592, 1.271], [-1.597, 4.593, 3.182], [-0.005, 3.673, 3.758], [-0.037, 3.655, 0.704], [-1.592, 4.592, 6.301], [-1.624, 4.574, 8.258], [-0.006, 3.675, 8.879], [-0.002, 3.676, 5.651], [3.18, 1.845, 1.264], [3.147, 1.861, 3.213], [4.774, 0.922, 3.787], [4.807, 0.941, 0.676], [3.174, 1.842, 6.308], [3.175, 1.878, 8.216], [4.767, 0.924, 8.853], [4.738, 0.937, 5.739], [1.601, 4.588, 1.263], [1.597, 4.553, 3.218], [3.188, 3.675, 3.786], [3.222, 3.694, 0.616], [1.592, 4.583, 6.311], [1.621, 4.569, 8.273], [3.185, 3.67, 8.855], [3.184, 3.634, 5.678]]}}, "superlattice_before_relaxing": {"cell_A": [[6.364, 0.0, 0.0], [-3.182, 5.511, 0.0], [0.0, 0.0, 30.304]], "symbols": ["Al", "N", "Al", "N", "Ga", "N", "Al", "N", "Ga", "N", "Al", "N", "Al", "N", "Ga", "N", "Al", "N", "Ga", "N", "Al", "N", "Ga", "N", "Ga", "N", "Al", "N", "Al", "N", "Ga", "N", "Al", "N", "Al", "N", "Ga", "N", "Al", "N", "Al", "N", "Ga", "N", "Ga", "N", "Al", "N", "Al", "N", "Al", "N", "Ga", "N", "Ga", "N", "Al", "N", "Al", "N", "Ga", "N", "Ga", "N", "Ga", "N", "Ga", "N", "Al", "N", "Ga", "N", "Ga", "N", "Al", "N", "Ga", "N", "Al", "N", "Al", "N", "Al", "N", "Al", "N", "Al", "N", "Ga", "N", "Ga", "N", "Ga", "N", "Al", "N"], "positions_A": [[0.008, 1.834, 1.248], [0.039, 1.856, 3.154], [1.594, 0.922, 3.758], [1.594, 0.955, 0.634], [0.009, 1.836, 6.264], [0.036, 1.815, 8.214], [1.596, 0.917, 8.791], [1.628, 0.901, 5.65], [-1.592, 4.598, 1.264], [-1.593, 4.593, 3.229], [-0.002, 3.669, 3.766], [-0.003, 3.639, 0.668], [-1.591, 4.597, 6.245], [-1.592, 4.638, 8.152], [-0.004, 3.68, 8.779], [-0.002, 3.709, 5.663], [3.175, 1.836, 1.251], [3.143, 1.86, 3.15], [4.77, 0.926, 3.756], [4.771, 0.957, 0.694], [3.175, 1.838, 6.261], [3.143, 1.815, 8.158], [4.765, 0.919, 8.789], [4.739, 0.904, 5.709], [1.593, 4.589, 1.264], [1.594, 4.55, 3.217], [3.184, 3.667, 3.775], [3.185, 3.636, 0.659], [1.592, 4.587, 6.244], [1.59, 4.594, 8.14], [3.184, 3.674, 8.77], [3.185, 3.669, 5.682], [0.008, 1.834, 11.314], [0.039, 1.856, 13.221], [1.594, 0.922, 13.824], [1.594, 0.955, 10.701], [-1.592, 4.598, 11.33], [-1.593, 4.593, 13.295], [-0.002, 3.669, 13.832], [-0.003, 3.639, 10.734], [3.175, 1.836, 11.317], [3.143, 1.86, 13.217], [4.77, 0.926, 13.823], [4.771, 0.957, 10.761], [1.593, 4.589, 11.33], [1.594, 4.55, 13.284], [3.184, 3.667, 13.842], [3.185, 3.636, 10.725], [0.004, 1.837, 16.372], [0.036, 1.854, 18.27], [1.59, 0.916, 18.87], [1.558, 0.897, 15.792], [0.008, 1.84, 21.399], [0.004, 1.841, 23.345], [1.594, 0.918, 23.966], [1.627, 0.935, 20.772], [-1.596, 4.592, 16.371], [-1.597, 4.593, 18.282], [-0.005, 3.673, 18.857], [-0.037, 3.655, 15.803], [-1.592, 4.592, 21.401], [-1.624, 4.574, 23.357], [-0.006, 3.675, 23.978], [-0.002, 3.676, 20.75], [3.18, 1.845, 16.364], [3.147, 1.861, 18.312], [4.774, 0.922, 18.886], [4.807, 0.941, 15.776], [3.174, 1.842, 21.407], [3.175, 1.878, 23.316], [4.767, 0.924, 23.953], [4.738, 0.937, 20.838], [1.601, 4.588, 16.362], [1.597, 4.553, 18.317], [3.188, 3.675, 18.885], [3.222, 3.694, 15.715], [1.592, 4.583, 21.41], [1.621, 4.569, 23.373], [3.185, 3.67, 23.954], [3.184, 3.634, 20.778], [0.004, 1.837, 26.508], [0.036, 1.854, 28.407], [1.59, 0.916, 29.007], [1.558, 0.897, 25.929], [-1.596, 4.592, 26.507], [-1.597, 4.593, 28.418], [-0.005, 3.673, 28.994], [-0.037, 3.655, 25.94], [3.18, 1.845, 26.501], [3.147, 1.861, 28.449], [4.774, 0.922, 29.023], [4.807, 0.941, 25.912], [1.601, 4.588, 26.499], [1.597, 4.553, 28.454], [3.188, 3.675, 29.022], [3.222, 3.694, 25.852]]}, "superlattice_after_relaxing": {"cell_A": [[6.364, 0.0, 0.0], [-3.182, 5.511, 0.0], [0.0, 0.0, 30.304]], "symbols": ["Al", "N", "Al", "N", "Ga", "N", "Al", "N", "Ga", "N", "Al", "N", "Al", "N", "Ga", "N", "Al", "N", "Ga", "N", "Al", "N", "Ga", "N", "Ga", "N", "Al", "N", "Al", "N", "Ga", "N", "Al", "N", "Al", "N", "Ga", "N", "Al", "N", "Al", "N", "Ga", "N", "Ga", "N", "Al", "N", "Al", "N", "Al", "N", "Ga", "N", "Ga", "N", "Al", "N", "Al", "N", "Ga", "N", "Ga", "N", "Ga", "N", "Ga", "N", "Al", "N", "Ga", "N", "Ga", "N", "Al", "N", "Ga", "N", "Al", "N", "Al", "N", "Al", "N", "Al", "N", "Al", "N", "Ga", "N", "Ga", "N", "Ga", "N", "Al", "N"], "positions_A": [[0.009, 1.841, 1.246], [0.039, 1.862, 3.149], [1.594, 0.922, 3.745], [1.588, 0.956, 0.63], [0.009, 1.835, 6.26], [0.035, 1.815, 8.212], [1.597, 0.918, 8.789], [1.628, 0.901, 5.641], [-1.59, 4.592, 1.243], [-1.592, 4.591, 3.213], [-0.002, 3.672, 3.763], [-0.005, 3.632, 0.609], [-1.591, 4.598, 6.243], [-1.593, 4.638, 8.151], [-0.004, 3.681, 8.78], [-0.002, 3.711, 5.66], [3.173, 1.842, 1.238], [3.142, 1.863, 3.139], [4.769, 0.926, 3.745], [4.776, 0.96, 0.703], [3.174, 1.838, 6.255], [3.143, 1.816, 8.154], [4.765, 0.92, 8.794], [4.738, 0.903, 5.702], [1.591, 4.58, 1.241], [1.592, 4.548, 3.2], [3.184, 3.668, 3.767], [3.188, 3.636, 0.617], [1.592, 4.589, 6.244], [1.591, 4.595, 8.14], [3.184, 3.672, 8.773], [3.184, 3.67, 5.675], [0.01, 1.834, 11.318], [0.041, 1.858, 13.222], [1.586, 0.92, 13.842], [1.594, 0.956, 10.7], [-1.591, 4.6, 11.333], [-1.59, 4.595, 13.299], [-0.006, 3.665, 13.849], [-0.003, 3.638, 10.735], [3.172, 1.833, 11.329], [3.14, 1.854, 13.234], [4.777, 0.927, 13.838], [4.77, 0.958, 10.767], [1.59, 4.589, 11.339], [1.588, 4.55, 13.297], [3.186, 3.669, 13.842], [3.184, 3.634, 10.733], [0.009, 1.84, 16.362], [0.04, 1.856, 18.265], [1.591, 0.914, 18.869], [1.552, 0.897, 15.747], [0.008, 1.84, 21.4], [0.004, 1.841, 23.351], [1.595, 0.918, 23.971], [1.627, 0.935, 20.773], [-1.592, 4.593, 16.352], [-1.592, 4.594, 18.271], [-0.005, 3.673, 18.857], [-0.04, 3.648, 15.754], [-1.593, 4.592, 21.401], [-1.625, 4.574, 23.363], [-0.006, 3.677, 23.983], [-0.002, 3.676, 20.753], [3.171, 1.839, 16.36], [3.145, 1.858, 18.311], [4.776, 0.922, 18.879], [4.808, 0.94, 15.791], [3.175, 1.843, 21.405], [3.176, 1.88, 23.32], [4.767, 0.924, 23.959], [4.739, 0.937, 20.837], [1.591, 4.581, 16.356], [1.594, 4.551, 18.314], [3.189, 3.675, 18.874], [3.22, 3.69, 15.732], [1.594, 4.582, 21.409], [1.623, 4.569, 23.378], [3.185, 3.671, 23.962], [3.185, 3.634, 20.773], [0.006, 1.839, 26.517], [0.038, 1.856, 28.417], [1.587, 0.918, 29.027], [1.559, 0.897, 25.94], [-1.594, 4.593, 26.519], [-1.593, 4.595, 28.435], [-0.006, 3.67, 29.015], [-0.036, 3.657, 25.95], [3.18, 1.844, 26.516], [3.149, 1.859, 28.471], [4.781, 0.926, 29.046], [4.807, 0.941, 25.924], [1.6, 4.59, 26.513], [1.596, 4.555, 28.476], [3.191, 3.677, 29.033], [3.222, 3.694, 25.867]]}, "run_times": ["r²SCAN+rVV10 relaxation of a strained layer in VASP, 2 runs (32 atoms): 1,131 to 1,260 s each on 16 vCPUs (AMD EPYC, Intel Xeon).", "r²SCAN and HSE06 levels of a strained layer in VASP, 2 runs (32 atoms): 1,163 to 2,213 s each on 16 vCPUs (AMD EPYC, Intel Xeon).", "r²SCAN levels of a strained layer, without and with spin–orbit coupling, in VASP, 2 runs (32 atoms): 656 to 733 s each on 16 vCPUs (AMD EPYC, Intel Xeon).", "r²SCAN relaxation of the superlattice in VASP, 2 runs (96 atoms): 795 to 1,094 s each on 60 vCPUs (AMD EPYC, Intel Xeon)."]}